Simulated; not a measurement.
{"film": "amorphous In–Ga–Zn oxide (In:Ga:Zn = 5:1:3)", "defect": "two H in an oxygen vacancy", "method": "Plane-wave PAW DFT in VASP 6.6.1, with the potentials In_d, Ga_d_GW, Zn, O and H, at 450 eV, in a periodic amorphous cell of about 72 metal atoms, made self-consistent at the one k-point (¼, ¼, ¼). Each run begins with a rough one in PBEsol, which in a charged cell gives a BRMIX warning, as it starts from neutral atoms. Every run is a single point at a structure that r²SCAN relaxed in our DFT code, in a cell that a learned potential had quenched. A defect's structure is a minimum from a search about one site. It needn't be the lowest there, nor its charge the stable one. The cell has one defect for about 100 O, and a uniform background cancels any charge. Its O are matched to the perfect film's by the least movement, which also names any vacant site, and a distance from the defect is from the nearest of that site and its H. r²SCAN and LAK are meta-GGAs, and HSE06 is a screened hybrid. A shift is a core electron's binding energy, as XPS sees it, less its element's mean in the perfect cell. An initial-state shift has no hole, and is that of the depth of r²SCAN's 1s level, for the metals too. A shift with the hole comes from the cost in total energy of taking an electron from one atom's O 1s, In 3d, Ga 2p or Zn 2p shell and out of the cell, while the valence electrons relax, without spin, and the atoms and the other core electrons are held. That cost less the 1s level's depth is set against its mean over eight O, or two atoms of that metal, drawn at random from the perfect cell, and the difference is added to the initial-state shift. A defect's cell is aligned with the perfect one on the levels of the half of the atoms that lie furthest from the defect. The atoms described are any hydroxyl's O, the nearest metal to any H on metal and, where electrons are trapped, the nearby metal or pair of metals whose spheres gain most s electrons in r²SCAN. Beside an H, those must also match the metals that hold the electrons in our DFT code. If that leaves no O or no metal, the most changed one is added, which is that within 4 Å whose 1s level the defect moves most, up or down. In, Ga and Zn count as bonded to O within 2.65, 2.35 and 2.5 Å, and to H within 2.45, 2.2 and 2.25, and H to O within 1.3.", "film's_making": "The film is modelled by 6 cubic, periodic and stoichiometric cells of 168 atoms, with no surface and no hydrogen of their own. A learned potential cooled each from a melt, at 10 K/ps from 1,900 to 700 K, at no pressure. 2 more of this film's cells were dropped for beginning to crystallise. r²SCAN relaxed the cells to zero pressure, though a cube keeps a shear stress of about 1 GPa, and aged them: it put a vacancy (neutral, and +2) or a proton at each O, or a hydride beside each metal atom, relaxed, undid that and relaxed again, and kept any form that was over 0.04 eV lower with no O–O or metal–metal bond. A wider search can still find lower ones. A sputtered or ALD film isn't made so, and its structure may differ.", "known_errors": "An initial-state shift can have the wrong sign beside a defect: in our first 450 or so defects, r²SCAN's hole added 0.4 to 1.0 eV at a hydroxyl, and took 0.3 to 1.0 eV from a metal with trapped electrons, 0.2 ± 0.1 from a hydride's metal and 0.1 ± 0.2 from an O beside a vacancy. Beside a charged defect that was alone, with no free carriers, the shifts would be roughly 0.2 eV higher for each positive charge and lower for each negative one, which can be 100% of them, and that isn't added. The few drawn atoms leave the zero of the shifts with a hole unsure by about 0.04 eV, or 8% of a shift of 0.5 eV. In five defects' cells, a cutoff of 600 eV or four k-points moved r²SCAN's shifts by at most 0.01 eV, or 2% of their mean size. Between gases, such shifts were within about 5% of those of PySCF with all electrons, though each metal had only two or three gases. No larger cell was tried, and no second code has repeated a film.", "lab_check": "Against hydroxyls' measured O 1s shifts in eight crystalline hydroxides and oxyhydroxides, r²SCAN's were 14% (0.16 eV) off on average, mostly too small, which passes our bar of 25%. LAK's and HSE06's were 12% off. In amorphous InGaZnO₄, ZnGa₂O₄ and ZnAl₂O₄, seven separations of O 1s from a metal's line, less the same in that metal's own oxide, were 92% (0.23 eV) off in r²SCAN, which misses that bar, though the sources themselves scatter by 0.1 to 0.3 eV. The shifts of metal–metal bonds in GaSe and InSe had the right sign and were 33% too small, but are too few for a test. No shift at a vacancy or a hydride was checked.", "series": "XPS shifts: pairs of H in oxygen vacancies in amorphous In–Ga–Zn oxide (In:Ga:Zn = 5:1:3)", "cell": {"name": "cell 1, site 163", "atoms_with_no_defect": "In40 Ga8 Zn24 O96", "side_Å": 12.89, "film's_density_g/cm³": 6.31}, "charge": "+2", "hydrogen_is": "one H on metal and a hydroxyl", "metals_about_the_vacant_site_in_the_perfect_film": "In2Zn", "atoms_within_4_Å_of_the_defect_or_described_below,_by_their_numbers_in_this_cell,_xyz_in_Å": "the vacant site: -0.07 0.15 0.21; H 167: 0.00 0.00 0.00; H 168: -2.24 1.27 1.01; O 152: -2.76 1.49 0.20; O 127: -1.29 1.18 2.46; In 20: 1.19 -1.57 0.01; In 3: -1.10 1.01 -1.31; Zn 57: 0.87 2.07 0.94; Zn 69: -2.13 3.43 0.23; Zn 71: -4.76 1.65 0.85; In 19: -2.94 -0.20 3.00; O 136: -0.38 2.77 -0.36; O 99: -3.24 -1.29 1.14; O 146: 1.64 -1.11 -2.02; O 73: 1.46 -1.44 2.02; Ga 44: -1.47 2.78 3.33; O 128: -2.12 -0.85 -1.79; O 121: 2.54 1.42 -0.05; O 132: -4.65 1.04 2.68; O 126: -1.83 4.07 1.99; O 124: -0.58 -2.96 -0.16; In 18: 0.35 -0.03 3.34; O 130: 0.38 1.49 -2.80; Zn 66: -1.61 -2.46 1.39; O 100: 1.82 1.43 2.58; In 36: -4.02 -0.95 -0.79; O 119: -1.21 -1.48 3.12; O 141: -4.96 3.53 1.34; O 107: -5.54 0.47 -0.47; O 88: -2.52 1.94 -2.71; O 165: 3.72 -1.04 0.12; Zn 61: 1.01 -0.08 -3.74; Zn 56: -3.69 4.46 2.68; In 14: 3.53 0.43 1.66; O 103: -2.96 3.40 4.25; In 4: 3.56 0.06 -1.78", "atoms": [{"line": "O 1s of atom 152", "is": "a hydroxyl's O", "neighbours_(and_how_many_O_each_metal_has)": "Zn at 2.04 Å (4 O), Zn at 2.11 Å (4 O), In at 2.30 Å (5 O); H at 0.991 Å", "from_the_defect_Å": 0.99, "in_the_perfect_film": "Zn at 1.98 Å (4 O), Zn at 1.99 Å (4 O), In at 2.24 Å (6 O), In at 2.38 Å (6 O)", "moved_from_there_Å": 0.49, "initial-state_shift_in_r²SCAN_eV": 0.81, "of_which_the_change_from_the_perfect_film_eV": 1.21, "shift_with_the_hole_eV": {"r²SCAN": 1.46, "LAK": 1.6, "HSE06": 1.47}}, {"line": "In 3d of atom 20", "is": "the nearest metal to an H on metal", "neighbours": "O at 2.03, 2.12, 2.25, 2.26 and 2.59 Å; H at 1.96 Å; nearest metal Ga at 2.95 Å", "from_the_defect_Å": 1.96, "in_the_perfect_film": "O at 2.05, 2.06, 2.14, 2.28 and 2.32 Å; nearest metal Ga at 2.95 Å", "moved_from_there_Å": 0.12, "initial-state_shift_in_r²SCAN_eV": 0.93, "of_which_the_change_from_the_perfect_film_eV": 0.42, "shift_with_the_hole_eV": {"r²SCAN": 0.72, "LAK": 0.74, "HSE06": 0.77}}], "other_atoms_within_4_Å": {"columns": "the atom (and its neighbours), its distance from the defect in Å, its initial-state shift in r²SCAN, and the change in that from the perfect film, in eV", "rows": ["O 127 (In2Ga) 1.73 0.29 0.45", "In 3 (5 O and 1 H, was 6 O) 1.99 0.41 0.66", "Zn 57 (4 O, was 5 O) 2.26 0.39 0.57", "Zn 69 (4 O) 2.31 -0.06 0.27", "Zn 71 (4 O) 2.56 0.05 0.02", "In 19 (6 O) 2.57 -0.24 -0.07", "O 136 (In2Zn2) 2.69 0.15 0.31", "O 99 (In3Zn) 2.75 0.05 -0.05", "O 146 (In2GaZn) 2.82 0.79 0.07", "O 73 (In2Ga) 2.85 0.37 0.13", "Ga 44 (4 O) 2.88 -0.24 0.18", "O 128 (In4) 2.91 0.61 0.09", "O 121 (In2GaZn) 2.91 0.15 0.12", "O 132 (In3Zn) 2.94 -0.02 -0.10", "O 126 (InGaZn2) 3.00 -0.22 0.09", "O 124 (In3Zn) 3.02 0.89 -0.16", "In 18 (6 O) 3.17 0.01 0.08", "O 130 (In3Zn) 3.20 -0.04 0.10", "Zn 66 (4 O) 3.25 0.14 -0.05", "O 100 (In2Zn2) 3.29 0.31 0.12", "In 36 (5 O, was 6 O) 3.37 0.28 -0.04", "O 119 (In3Zn) 3.53 -0.08 -0.01", "O 141 (In2Zn2) 3.56 0.18 0.03", "O 107 (InZn2, was In2Zn2) 3.71 0.08 -0.13", "O 88 (In3Zn) 3.80 0.18 0.13", "O 165 (In4, was In3) 3.86 0.12 0.11", "Zn 61 (4 O) 3.87 0.26 0.02", "Zn 56 (4 O, was 5 O) 3.89 -0.03 0.08", "In 14 (5 O) 3.89 0.15 0.09", "O 103 (InGaZn2) 3.95 -0.16 0.06", "In 4 (6 O) 3.97 0.36 0.00"]}, "initial-state_shifts_in_r²SCAN_of_the_cell's_94_O_other_than_a_hydroxyl's": {"mean_change_from_the_perfect_film_of_the_18_within_4_Å_eV": 0.08, "greatest_eV": {"here": 1.22, "at_the_same_sites_in_the_perfect_film": 1.18}, "number_over_+0.8_eV": {"here": 2, "at_the_same_sites_in_the_perfect_film": 2}}, "rough_addition_to_the_shifts_beside_the_defect_if_it_were_alone,_with_no_background_or_free_carriers,_as_a_point_charge_in_the_film's_calculated_static_permittivity_eV": 0.36, "mean_seconds_for_one_hole_on_16_vCPUs,_with_the_last_two_starting_from_r²SCAN's_orbitals": {"the start in PBEsol": 222, "r²SCAN": 433, "LAK": 566, "HSE06": 2338}, "run_times": ["r²SCAN ground state, with core levels and field gradients, in VASP, 2 runs (168 to 169 atoms): 632 to 720 s each on 16 vCPUs (Intel Xeon).", "single points with a core hole in r²SCAN, then LAK, then HSE06, in VASP, 2 runs (169 atoms): 3,512 to 3,610 s each on 16 vCPUs (AMD EPYC, Intel Xeon).", "LAK ground state, with core levels and field gradients, in VASP (169 atoms): 678 s on 16 vCPUs (Intel Xeon).", "HSE06 ground state, with core levels and field gradients, in VASP (169 atoms): 2,985 s on 16 vCPUs (AMD EPYC)."]}